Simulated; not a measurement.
{"formula": "K3Ce2ScS6", "space_group": "C2/m", "property": "refractive index and optical absorption", "method": {"name": "r²SCAN+rVV10 by independent particles, moved to HSE06's gap, without excitons, local fields, phonons or spin–orbit coupling", "program": "dft", "known_error": "We have no test on magnets, and in our tests on 54 other crystals with direct gaps over 1.2 eV, it missed the refractive index measured below the gap by 3% on average."}, "notes": ["Spin–orbit coupling, which is left out, splits a partly filled f shell, and may change the gap and this spectrum markedly.", "The onsets share the error of HSE06's gap. We have no test on such magnets, and in our tests on 44 magnetic insulators of 3d metals HSE06 missed the measured gap by 0.7 eV on average.", "Coordinates of k are in the reciprocal axes of the conventional cell.", "The remaining notes are on the crystal's structure and ground state.", "r²SCAN leaves the 4f electron of trivalent Ce at the Fermi level, which can make an insulator a metal. A partly filled 4f shell has several states in r²SCAN, and a calculation can end in one that is up to 0.1 eV per atom above the lowest.", "Beside the open 4f shell of trivalent Ce, Eu or Yb, the gap in r²SCAN+rVV10 usually opens at the 4f levels, and was 4 to 8 times too narrow in our tests on five oxides.", "r²SCAN+rVV10 can choose the wrong magnetic order, or give one to a crystal that really has none."], "caution": "Some of these results are doubtful; see the notes after them.", "values": {"refractive_index_at_long_wavelengths": 2.04, "electronic_permittivity": 4.16, "refractive_index_at_589_nm": 2.1, "refractive_index_at_589_nm_by_polarisation": {"perpendicular to the ab plane": 2.01, "along b": 2.15, "along a": 2.15}, "birefringence_at_long_wavelengths": 0.11, "birefringence_at_589_nm": 0.133, "abbe_number": 19, "onset_of_direct_absorption_at_1_per_μm_eV": 2.87, "onset_above_band_gap_eV": 0.07, "onset_of_direct_absorption_at_10_per_μm_eV": 5.33, "direct_absorption_at_589_nm_per_μm": 0, "efficiency_of_an_ideal_solar_cell_0.5_μm_thick_by_direct_absorption_percent": 5.3}, "structure": {"cell": {"a": 7.079, "b": 12.262, "c": 7.627, "beta": 108.1}, "sites": [["K", "2a", 0, 0, 0], ["K", "4g", 0, 0.3308, 0], ["Ce", "4h", 0, 0.1664, 0.5], ["Sc", "2d", 0, 0.5, 0.5], ["S", "4i", 0.2567, 0, 0.7042], ["S", "8j", 0.2241, 0.344, 0.7041]], "relaxed_in": "r²SCAN+rVV10", "starting_structure": "a calculated one from the Alexandria database"}, "ground_state": {"method": "r²SCAN+rVV10", "program": "dft", "energy_above_hull_meV_per_atom": 23, "magnetic_order": "ferromagnetic", "kind_of_order_is_decided_in_this_method": false}, "notes_on_the_results": {"notes": ["Every transition is moved up by 2.21 eV, which makes the least direct gap 2.83 eV, as in HSE06. The band gap in HSE06 is 2.80 eV, and without phonons nothing is absorbed between the two.", "The transition across r²SCAN+rVV10's least direct gap, at the zone-boundary point k = (0, 1, 0), is weak: its Kane energy 2|p|²/m is 0.02 eV, as a mean over polarisations. The first transition at that point whose mean Kane energy is 1 eV or more lies 2.43 eV higher.", "Some polarisation reaches 1 per μm at 2.85 eV, and at 3.00 eV all of them do, a spread of 0.15 eV. The first polarisation lies at 10° from a and the last nearly perpendicular to the ab plane, 76° apart.", "Up to 10 eV, the mean ε₂, smoothed by 0.1 eV, has 5 peaks, of which the lowest in energy and the most prominent are 0.48 at 3.1 eV, 6.9 at 5.8 eV, 5.2 at 7.4 eV and 6.4 at 9.0 eV.", "Sunlight (AM1.5G) offers 3.1 mA/cm² above the band gap of 2.80 eV, of which a film 500 nm thick on a mirror, with no reflection at its front, absorbs 2.3. With only the radiative loss of a perfect absorber with that gap, a film's efficiency would be 5.3%. That is as uncertain as the absorption near the edge.", "The shift exceeds the gap that it corrects, so the strength of the absorption near the edge is uncertain. Where that absorption is strong, the index is uncertain too, even at long wavelengths. In a magnet one shift for all transitions is crude, and those within an ion's own shell, which colour many such crystals, are missing. r²SCAN+rVV10 misplaces the f levels of Ce, so the transitions from or to them are unreliable.", "The remaining notes are on the crystal's structure and ground state.", "The magnetic order is undecided, since the lowest states are too close to rank with confidence.", "The gap depends on the order: in r²SCAN+rVV10 and on the same k-points, another state, with opposed spins and no net moment, has a gap that is 0.10 eV wider."]}, "run_times": {"this_property": ["HSE06 single point with band energies (12 atoms, 3×3×3 k-mesh, bands at 5 k-points, spin-polarised): 3.8 min on 16 vCPUs (Intel Xeon).", "r²SCAN+rVV10 single point with independent-particle optics, 2 runs (12 atoms, 135 k-points, spin-polarised): 5.7 min (86 empty bands, k·p interpolation between the k-points) and 8.0 min (1 k-point for the optics, 48 empty bands) on 16 vCPUs.", "Together these used 4.7 vCPU-hours."]}}